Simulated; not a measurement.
{"formula": "K2CdPb", "space_group": "Cmcm", "property": "relaxed structure and formation energy", "method": {"name": "r²SCAN", "program": "our DFT code", "known_error": "On alloys and other crystals with few anions or none in our tests, it missed measured formation enthalpies by 0.05 eV per atom and volumes by 1.5% on average. Its competing phases and elements may have used any of our builds. Put on one zero, their energies agreed within 0.13 meV per atom in nine of ten, but about one magnetic run in fifty ended in another state."}, "notes": ["A learned potential took the relaxation's first steps, and DFT finished it. No distortion of lower symmetry was looked for, except any that an order of spins or orbitals brings, so the crystal may be unstable against one.", "The values with spin–orbit coupling rest on a further run, with no atom moved. All the others leave it out. In our tests on six compounds, our DFT code and VASP differed by 0.01 eV per atom on average in the coupling's effect on the formation energy.", "The hull is built from a list of measured and predicted phases of these elements, in the same method. Most of those were relaxed by a learned potential and then loosely by DFT, which in a few left the potential's cell as it was.", "Without spin–orbit coupling, which lowers free atoms of Tl, Pb, Bi and Po, the cohesive energy is too high.", "The formation energy is relative to bcc K, hcp Cd and fcc Pb.", "Its two gaps alone don't show whether spin–orbit coupling has inverted the bands.", "Without spin–orbit coupling, the gap in r²SCAN of a compound of Pb, Bi or Po can be far wider than the real one, as it is in PbTe and Bi₂Te₃."], "caution": "Some of these results are doubtful; see the notes after them.", "structure": {"cell": {"a": 11.027, "b": 8.646, "c": 6.504}, "sites": [["K", "8g", 0.1736, 0.354, 0.25], ["Cd", "4a", 0, 0, 0], ["Pb", "4c", 0, 0.7285, 0.25]], "relaxed_in": "r²SCAN", "before_relaxation": {"source": "a calculated one from the Alexandria database", "space_group": "Cmcm", "cell": {"a": 11.072, "b": 8.686, "c": 6.581}, "sites": [["K", "8g", 0.1758, 0.352, 0.25], ["Cd", "4a", 0, 0, 0], ["Pb", "4c", 0, 0.724, 0.25]]}}, "values": {"formation_energy_eV_per_atom": -0.276, "energy_above_hull_meV_per_atom": 0, "cohesive_energy_eV_per_atom": 1.67, "band_gap_eV": 0.12, "gap_is_direct": false, "least_direct_gap_eV": 0.34, "density_g_per_cm3": 4.26, "volume_Å3_per_atom": 38.76, "magnetic_order": "none", "formation_energy_with_spin_orbit_eV_per_atom": -0.292, "band_gap_with_spin_orbit_eV": 0.24, "least_direct_gap_with_spin_orbit_eV": 0.46, "dimensions_of_bonding": 3, "is_polar": false, "nearest_neighbours_Å": {"Cd–Pb": 2.86, "K–Pb": 3.76}, "neighbours": {"K": "4 Pb (2 at 3.76 and 2 at 3.84 Å), 7 K (5 at 3.83 to 4.12 and 2 at 4.64 Å) and 4 Cd (2 at 3.96 and 2 at 4.15 Å)", "Cd": "2 Pb at 2.86 Å (180° apart), 2 Cd at 3.25 Å and 8 K (4 at 3.96 and 4 at 4.15 Å)", "Pb": "2 Cd at 2.86 Å (69° apart) and 8 K (4 at 3.76 and 4 at 3.84 Å)"}, "lowest_mixture_of_other_formulas": [{"formula": "K6CdPb2", "space_group": "C2/m", "share_of_atoms": 0.479, "formation_energy_eV_per_atom": -0.221, "structure_is_from": "Alexandria"}, {"formula": "KPb", "space_group": "I4_1/acd", "share_of_atoms": 0.287, "formation_energy_eV_per_atom": -0.368, "structure_is_from": "the Materials Project"}, {"formula": "K3Cd16", "space_group": "P4/nnc", "share_of_atoms": 0.234, "formation_energy_eV_per_atom": -0.122, "structure_is_from": "the Materials Project"}], "energy_above_that_mixture_meV_per_atom": -36}, "measured": ["Measured at an unlisted temperature, in space group Ama2: a = 6.458 Å, b = 8.602 Å and c = 10.955 Å (Zeitschrift für Naturforschung B 34, 541, 1979; COD 7221225). The relaxed volume is 1.9% larger. The relaxed crystal is more symmetric than the measured one: its cell's shape differs by strains of up to 0.1%, and its atoms are displaced by up to 0.10 Å.", "Measured on K2CdPb (Ama2): volume 38.04 Å³/atom (diffraction)."], "notes_on_the_results": {"notes": ["With a gap as narrow as this crystal's, r²SCAN can put the wrong valley lowest, as it does in Ge.", "Learned potentials relaxed some other structures of this formula and put them higher, and DFT didn't calculate them. The nearest is in space group F-43m, and is estimated to lie about 95 meV per atom higher.", "The relaxed crystal is itself among the listed phases, one from the Materials Project, and the Materials Project or the COD lists a sample in its space group.", "No moments survive from a start with parallel spins.", "The band gap is indirect, from the zone-boundary point k = (1, 0, 0) to Γ. The least direct gap lies at the zone-boundary point k = (1, 0, 0). Here k is in the reciprocal axes of the conventional cell."]}, "run_times": {"relaxation_and_ground_state": ["The learned potential PET-MAD, first guess at the structure, which DFT may not use (8 atoms): 16 s on 4 vCPUs (AMD EPYC).", "Our DFT code, r²SCAN single point, 5 runs (8 atoms): from 8 s (36 k-points, light settings) to 30 s (36 k-points, spin-polarised) on 4 vCPUs (Intel Xeon), summing to 90 s.", "Our DFT code, r²SCAN relaxation (8 atoms, 72 k-points, 7 steps): 34 s on 4 vCPUs (Intel Xeon).", "Our DFT code, r²SCAN relaxation (8 atoms, 144 k-points, 5 steps): 14 s on 16 vCPUs (Intel Xeon).", "Our DFT code, r²SCAN single point with band energies (8 atoms, 105 k-points, bands at 76 k-points): 13 s on 16 vCPUs (Intel Xeon).", "Our DFT code, r²SCAN single point with band energies (8 atoms, 105 k-points, bands at 8 k-points): 18 s on 4 vCPUs (Intel Xeon).", "Our DFT code, r²SCAN+SOC single point with band energies, 2 runs (8 atoms, 36 k-points): 14 s (bands at 12 k-points) and 16 s (with a search for the band edges over many further k-points) on 16 vCPUs (Intel Xeon).", "Together these used 26 vCPU-minutes."]}}